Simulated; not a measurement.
{"formula": "Ba2LaF6", "space_group": "Immm", "property": "phonon spectrum", "method": {"name": "harmonic phonons by finite displacements in r²SCAN", "program": "The DFT code for the forces and phonopy 4.13 for the interpolation, with our own scripts for the force constants and sums", "known_error": "In our tests of r²SCAN on magnetic insulators, mostly with a U, the highest optical frequency at Γ, without any longitudinal shift, was typically 1% from the measured one and at worst 35% (17 crystals), and the entropy, which lacks the spins' part, up to 22% too low (4)."}, "notes": ["The force constants are from frozen waves at 5 distinct wavevectors, on a superlattice that is at least 8 Å across. The softest waves were calculated again with more k-points.", "On a superlattice under 10 Å across the displacements may be off by 5% or more, since it has few of the long waves on which they rest.", "The sums over the modes are given whether or not the crystal survives to each temperature, and leave out anharmonicity, thermal expansion and the spins' part.", "An instability between the calculated wavevectors could be missed, as could a weak one to a uniform strain.", "The Debye temperature is that of a Debye spectrum with the same mean frequency, and can lie far from the usual one, which rests on the sound waves.", "The dispersion's lines are in the reciprocal axes of the conventional cell, and run from Γ up to the wave that doubles the primitive cell. A point with * is interpolated, which is least sure for the lowest branches, and can make a real mode imaginary. On a superlattice under 10 Å across, a low mode with * can be off by half or more, as one was in our test of HfVGe. Without the LO–TO splitting, its longitudinal modes may be too low at ζ = 0, and any interpolated point is less sure.", "Wavevectors q are in the reciprocal axes of the conventional cell.", "The remaining notes are on the crystal's structure and ground state.", "r²SCAN can choose the wrong magnetic order, or give one to a crystal that really has none."], "caution": "Some of these results are doubtful; see the notes after them.", "structure": {"cell": {"a": 4.219, "b": 6.286, "c": 12.731}, "sites": [["Ba", "4i", 0, 0, 0.3445], ["La", "2a", 0, 0, 0], ["F", "4h", 0, 0.2972, 0.5], ["F", "8l", 0, 0.219, 0.1639]], "relaxed_in": "r²SCAN", "starting_structure": "a calculated one from the Alexandria database"}, "values": {"has_imaginary_modes": false, "highest_frequency_cm-1": 362, "optical_frequencies_at_gamma_cm-1": [72, 86, 106, 127, 128, 135, 159, 163, 165, 169, 170, 185, 185, 197, 199, 227, 234, 259, 263, 264, 264, 285, 286, 351], "frequencies_at_zone_boundary_cm-1": {"q = (1/2, 0, 1/2)": [30, 81, 81, 93, 93, 100, 114, 121, 143, 152, 160, 164, 169, 184, 199, 210, 217, 224, 230, 241, 246, 250, 264, 272, 288, 318, 362], "q = (0, 0, 1)": [47, 52, 54, 74, 89, 94, 106, 110, 138, 153, 157, 162, 171, 184, 191, 194, 205, 220, 227, 241, 248, 266, 274, 284, 306, 307, 351], "q = (0, 1/2, 1/2)": [58, 58, 65, 69, 73, 77, 115, 116, 152, 155, 159, 171, 181, 182, 197, 198, 204, 218, 225, 247, 250, 263, 274, 274, 280, 311, 357], "q = (1/2, 1/2, 0)": [65, 68, 86, 93, 109, 116, 119, 128, 137, 143, 157, 173, 179, 182, 203, 208, 212, 225, 234, 245, 249, 249, 257, 279, 280, 300, 327]}, "dispersion_cm-1": {"(ζ, 0, 0)": {"ζ = 0": [0, 0, 0, 72, 86, 106, 127, 128, 135, 159, 163, 165, 169, 170, 185, 185, 197, 199, 227, 234, 259, 263, 264, 264, 285, 286, 351], "ζ = 1/2*": [34, 65, 89, 93, 96, 98, 116, 121, 142, 153, 155, 167, 171, 184, 202, 215, 217, 219, 227, 239, 246, 253, 261, 277, 287, 318, 362], "ζ = 1": [47, 52, 54, 74, 89, 94, 106, 110, 138, 153, 157, 162, 171, 184, 191, 194, 205, 220, 227, 241, 248, 266, 274, 284, 306, 307, 351]}, "(0, ζ, 0)": {"ζ = 0": [0, 0, 0, 72, 86, 106, 127, 128, 135, 159, 163, 165, 169, 170, 185, 185, 197, 199, 227, 234, 259, 263, 264, 264, 285, 286, 351], "ζ = 1/2*": [56, 59, 65, 68, 77, 78, 100, 139, 139, 155, 159, 174, 177, 182, 195, 200, 210, 216, 222, 243, 251, 264, 273, 275, 296, 299, 357], "ζ = 1": [47, 52, 54, 74, 89, 94, 106, 110, 138, 153, 157, 162, 171, 184, 191, 194, 205, 220, 227, 241, 248, 266, 274, 284, 306, 307, 351]}, "(0, 0, ζ)": {"ζ = 0": [0, 0, 0, 72, 86, 106, 127, 128, 135, 159, 163, 165, 169, 170, 185, 185, 197, 199, 227, 234, 259, 263, 264, 264, 285, 286, 351], "ζ = 1/2*": [28, 39, 61, 65, 85, 88, 107, 134, 135, 155, 162, 164, 170, 178, 188, 192, 195, 217, 226, 246, 253, 256, 265, 283, 284, 302, 351], "ζ = 1": [47, 52, 54, 74, 89, 94, 106, 110, 138, 153, 157, 162, 171, 184, 191, 194, 205, 220, 227, 241, 248, 266, 274, 284, 306, 307, 351]}}, "density_of_states": {"bin_width_cm-1": 20, "percent_of_modes": [0, 1, 4, 7, 8, 5, 7, 7, 10, 8, 7, 7, 9, 8, 5, 2, 2, 2, 0]}, "mean_frequency_cm-1": 184, "mean_frequency_by_element_cm-1": {"Ba": 101, "La": 127, "F": 221}, "debye_temperature_of_the_mean_frequency_K": 352, "widest_gap_cm-1": 0, "zero_point_energy_meV_per_atom": 34.2, "vibrational_free_energy_meV_per_atom": {"50 K": 34, "100 K": 30, "200 K": 13, "298 K": -15, "600 K": -144, "1000 K": -373}, "vibrational_entropy_J_per_K_mol_atoms": {"50 K": 3.1, "100 K": 10.2, "200 K": 22.9, "298 K": 31.8, "600 K": 48.5, "1000 K": 61.1}, "isochoric_heat_capacity_J_per_K_mol_atoms": {"50 K": 6.2, "100 K": 14.6, "200 K": 21.2, "298 K": 23.1, "600 K": 24.5, "1000 K": 24.8}, "isochoric_specific_heat_at_298_K_J_per_g_K": 0.395, "mean_on_site_force_constant_N_per_m": {"Ba": 95, "La": 166, "F": 59}, "rms_displacement_along_one_axis_at_298_K_Å": {"Ba": 0.091, "La": 0.089, "F": 0.115}, "rms_displacement_along_one_axis_at_0_K_Å": {"Ba": 0.038, "La": 0.036, "F": 0.067}, "rms_displacement_by_axis_at_298_K_Å": {"Ba": {"a": 0.098, "b": 0.086, "c": 0.09}, "La": {"a": 0.071, "b": 0.11, "c": 0.082}, "F": {"a": 0.119, "b": 0.109, "c": 0.117}}}, "ground_state": {"method": "r²SCAN", "program": "dft", "energy_above_hull_meV_per_atom": 73, "magnetic_order": "ferromagnetic", "kind_of_order_is_decided_in_this_method": false}, "notes_on_the_results": {"notes": ["With so small a gap the electrons are smeared by 0.15 eV, as a metal's are, which can put some of them across it.", "The band gap in r²SCAN is too small for Born charges, so the LO–TO splitting is left out near Γ, and the top of each band of modes may be too low. So may the highest frequency, and any gap between the bands may be too wide or not be real.", "The zone's boundary is listed only where a wave doubles the cell. The softest mode there has 82% of its kinetic energy on La and 16% on F, and moves the atoms mostly along b. La moves furthest.", "The spectrum has no gap wider than 6 cm⁻¹.", "The forces are those of its calculated ferromagnetic order at 0 K.", "The remaining notes are on the crystal's structure and ground state.", "The magnetic order is undecided, since a rougher run with opposed spins, which are slight within the atomic spheres, ended near or below parallel spins and wasn't followed up.", "In r²SCAN, a gap as narrow as this crystal's is often half the real one, or less."]}, "run_times": {"this_property": ["r²SCAN single point, 52 runs (spin-polarised): from 8 s (9 atoms, 384 k-points) to 3.3 min (18 atoms, 420 k-points) on 16 vCPUs, summing to 56 min.", "phonopy, phonon spectrum and thermal properties from given force constants (9 atoms): 2 s on 4 vCPUs (AMD EPYC).", "phonopy, phonon density of states from given force constants (9 atoms): 1 s on 4 vCPUs (AMD EPYC).", "phonopy, phonon dispersion from given force constants (9 atoms): 2 s on 4 vCPUs (AMD EPYC).", "Together these used 15 vCPU-hours."]}}